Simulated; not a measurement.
{"formula": "Pd4Al3Ge", "space_group": "R3", "property": "optical response and colour of a metal", "method": {"name": "r²SCAN", "program": "dft", "known_error": "In our tests on 21 metals, its reflectance near 633 nm missed the measured one by 4 percentage points in the median, but by 19 to 28 in copper, TiN and AuAl₂, and in an earlier test by 38 in VN."}, "notes": ["The spectrum is that of independent particles, without local fields or spin–orbit coupling. The free electrons' damping isn't calculated, but taken as 0.1 eV. The transitions between bands are smeared by 0.1 eV, and their lifetimes, which would smooth peaks and dips, are left out.", "A reflectance is a flat surface's at normal incidence, and the colour is that of its mirror reflection in daylight. They and ε are means over polarisations. The film is free-standing and has that mean ε, and the sunlight is AM1.5G. The sphere is far smaller than the wavelength, and a value for a range is a mean over photon energy. The dip is the lowest clear local minimum from 390 to 750 nm, and its place is only rough.", "The lowest plasmon is taken as the first energy at which ε₁ rises through zero with an ε₂ under 2, or under 5 if that zero is sharp. The strongest peak of energy loss can lie far higher. Over 8 eV ε₁ often grazes zero, so the plasmon can be many eV wide, and another zero could have counted. Its energy hasn't been tested against measurement."], "values": {"unscreened_plasma_energy_of_free_electrons_eV": 4.53, "polarisation_of_plasmon_and_onset": "none, as they are those of the mean ε", "lowest_plasmon_eV": 18.15, "interband_onset_eV": null, "reflectance_percent": {"450 nm": 48, "550 nm": 58, "633 nm": 58, "650 nm": 56}, "permittivity_at_633_nm": {"ε1": 3.0, "ε2": 29}, "dip_in_reflectance": {"wavelength_nm": 470, "reflectance_percent": 46}, "interband_ε2": {"0.5 eV": 15, "0.75 eV": 11, "1 eV": 24, "1.25 eV": 26, "1.5 eV": 26, "2 eV": 29, "3 eV": 15, "5 eV": 7.0}, "colour_CIELAB": {"L*": 80, "a*": 0, "b*": 9, "C*": 9}, "sunlight_absorbed_by_an_opaque_piece_percent": 45, "daylight_through_a_10_nm_film_percent": 21, "width_of_hyperbolic_range_eV": 0.0, "absorption_of_a_small_sphere_in_water_um2_per_um3": {"400 to 700 nm": 14, "700 to 1350 nm": 4.4}, "mean_interband_ε2_from_800_to_2500_nm": 20}, "structure": {"cell": {"a": 6.923, "c": 8.427}, "sites": [["Pd", "3a", 0, 0, 0], ["Pd", "9b", 0.0302, 0.7673, 0.4711], ["Al", "9b", 0.1091, 0.401, 0.9031], ["Ge", "3a", 0, 0, 0.6979]], "relaxed_in": "r²SCAN", "starting_structure": "a calculated one from the Materials Project"}, "ground_state": {"method": "r²SCAN", "program": "dft", "energy_above_hull_meV_per_atom": 24, "magnetic_order": "none"}, "notes_on_the_results": {"notes": ["The free electrons' plasma energy is 4.53 eV (4.5 across c and 4.6 along c). The mean ε₁ first rises through zero at 0.77 eV, but with an ε₂ of 16 that is too damped to count as a plasmon. The lowest zero that is sharp, or has little loss, is the plasmon at 18.15 eV.", "Up to 8 eV, the mean ε₂ of the transitions between bands has a local peak of 29 at 2.0 eV. It is already over 1 at 0.3 eV, the lowest energy that is looked at, so no onset is given. A clear window, in which it stays under 1 just above the plasmon, is looked for only where the plasmon lies under 5 eV.", "The absorption of a small sphere of it in water has no strong, clear peak between 0.5 and 5 eV, but rises to 63 μm² per μm³ by 5 eV. The sphere's plasmon needs ε₁ near −3.5 and a small ε₂.", "From 2.47 eV to 2.99 eV, ε₁ is negative for one polarisation and positive for another, and that is the widest of several such stretches. But to count as hyperbolic it has to be larger in size than ε₂ in both, and no such range is 0.05 eV wide. Within that stretch it comes nearest at 2.59 eV, where ε is 2.6 + 13i across c and −2.8 + 14i along c."]}, "run_times": {"this_property": ["r²SCAN single point with independent-particle optics (8 atoms, 500 k-points, 106 bands, k·p interpolation between the k-points): 1.7 min on 4 vCPUs (AMD EPYC)."]}}